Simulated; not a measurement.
{"formula": "Mg8PdAg2", "space_group": "C2/m", "property": "plasma frequency and Fermi velocity", "method": {"name": "r²SCAN", "program": "The DFT code and BoltzTraP2 26.3.1", "known_error": "In our tests on 28 metals, its plasma frequencies missed the measured ones by 13% in the median and were mostly too high, most of all in the magnets Fe and FeSn, at 1.7 and 2.6 times the measured."}, "notes": ["BoltzTraP2 interpolated the bands from 2093 irreducible k-points. The sums over the Fermi surface are at 300 K, without spin–orbit coupling. The plasma frequency is Drude's, unscreened. All electrons are taken to have one mean free path λ, which isn't calculated. Correlations that make electrons heavier are left out."], "structure": {"cell": {"a": 15.145, "b": 4.661, "c": 6.645, "beta": 112.7}, "sites": [["Mg", "4i", 0.1078, 0, 0.4299], ["Mg", "4i", 0.1617, 0, 0.9246], ["Mg", "4i", 0.3195, 0, 0.7588], ["Mg", "4i", 0.4796, 0, 0.2271], ["Pd", "2a", 0, 0, 0], ["Ag", "4i", 0.3152, 0, 0.3291]], "relaxed_in": "r²SCAN", "starting_structure": "a calculated one from the Alexandria database"}, "values": {"plasma_frequency_eV": 6.21, "rms_fermi_velocity_1e5_m_per_s": 9.4, "resistivity_times_mean_free_path_1e-16_ohm_m2": 12.7, "lowest_plasma_frequency_eV": 5.43, "highest_plasma_frequency_eV": 6.66, "resistivity_times_mean_free_path_along_best_axis_1e-16_ohm_m2": 11.5, "resistivity_times_mean_free_path_along_worst_axis_1e-16_ohm_m2": 15.8}, "ground_state": {"method": "r²SCAN", "program": "dft", "energy_above_hull_meV_per_atom": 32, "magnetic_order": "none"}, "notes_on_the_results": {"notes": ["The plasma frequency is 6.66 eV at 10° from c, 6.47 along b and 5.43 at 10° from the normal to the bc plane, with a root mean square of 6.21. On their own k-mesh, these sums have 0.33 states per eV and atom at the Fermi level.", "The resistivity times λ is 11.5 × 10⁻¹⁶ Ω m² at 4° from c, 11.7 along b and 15.8 at 4° from the normal to the bc plane, with a harmonic mean of 12.7."]}, "run_times": {"this_property": ["r²SCAN single point with band energies, 8 runs (11 atoms, 243 k-points): from 12 s (bands at 282 k-points) to 27 s (bands at 1,047 k-points) on 16 vCPUs (AMD EPYC), summing to 2.4 min.", "BoltzTraP2, band interpolation and Boltzmann transport, 4 runs (11 atoms, 7 bands): from 11 s (102 irreducible k-points) to 25 s (2,093 irreducible k-points) on 4 vCPUs (AMD EPYC), summing to 64 s.", "Together these used 42 vCPU-minutes."]}}